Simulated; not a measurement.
{"conductor": "HfN (rock salt)", "boundary": "Σ11 (113)[1-10] symmetric tilt boundary", "disorientation_deg": 50.5, "series": ["The resistance of grain boundaries in HfN (rock salt): symmetric tilt about [1-10]", "The resistance of grain boundaries in HfN (rock salt): symmetric tilt about [11-2]", "The resistance of grain boundaries in HfN (rock salt): the misorientation of the (113) twin, on other planes through [1-10]", "The resistance of the Σ11 (113)[1-10] symmetric tilt boundary in cubic conductors"], "method": "Landauer transmission at zero bias between two semi-infinite perfect crystals, from plane-wave PAW DFT in our DFT code, in r²SCAN, PBEsol, LAK (the meta-GGA of Lebeda, Aschebrock and Kümmel) and PBEsol+SOC (with spin–orbit coupling), all on one structure. The junction's potential comes from a slab of 70 atoms, with about 15 Å or more of each crystal, k-points that span 57 Å or more, Fermi–Dirac occupations at 300 K and no search for lower electronic states. Each crystal's potential comes from a bulk run of its own. The plane waves fade out smoothly around 510 eV in r²SCAN, 480 eV in PBEsol, 570 eV in LAK and 480 eV in PBEsol+SOC. The conductance per area, G, is averaged over the electrons' energies at 300 K, with the atoms at rest, and is summed over 644 inequivalent k-points in r²SCAN, which the program refined. With G₁ and G₂ the perfect crystals' ballistic conductances, the specific resistance is 1/G − (1/G₁ + 1/G₂)/2, a formula that takes the arriving electrons' directions to be randomised. 1 fΩ m² is 10⁻¹⁵ Ω m². In r²SCAN, PBEsol, LAK and PBEsol+SOC we left out the program's second self-consistent run, at 300 K and on refined k-points.", "structure_found_by": "The clean boundary is flat, ordered and at 0 K. 722 trials on interatomic potentials, ranked by the learned potential PET-MAD, proposed its forms, at the crystal's own composition. r²SCAN relaxed the best in a periodic bicrystal, whose boundaries are about 13 Å apart, and this is the lowest that ended soundly, or the simplest that ties with it. It was then set between two perfect crystals at r²SCAN's lattice, which were held at the offset of that bicrystal's grains, and r²SCAN relaxed the 19 Å between them again, in a slab with about 7 Å or more of each.", "tests": "On 15 ordered grain boundaries in 11 conductors, 25 Å of each crystal in the slab changed the resistance by at most 0.5%. Relaxing a region about 10 Å thicker around each of those boundaries changed its resistance by at most 2%. As a second code, SIESTA with TBtrans repeated 200 of our smaller ordered boundaries in PBEsol, on the same structures and by the same formula. Of those, 95 had a guest, and 183 were drawn at random. It gave no result on 2 more. Our DFT code's whole resistance differed from SIESTA's by a median 1.3%, and by at most 20%.", "lab_check": "We found no usable measurement of the resistance of a boundary or fault in such a compound. On elemental metals' clean boundaries this method missed its lab check, as in earlier studies, since real polycrystals resisted up to several times as much.", "doubts": ["Some of these results are doubtful; see the notes after them."], "results": {"r²SCAN": {"specific_resistance_fOhm_m2": 5.1, "conductance_per_fOhm_m2": 0.167, "perfect_crystal's_ballistic_conductance_per_fOhm_m2": 1.12, "percent_of_channels_reflected": 85.2, "program's_estimate_of_the_k_sum's_error_in_the_conductance_percent": 0.9}, "PBEsol": {"specific_resistance_fOhm_m2": 4.48, "conductance_per_fOhm_m2": 0.1863, "perfect_crystal's_ballistic_conductance_per_fOhm_m2": 1.13, "percent_of_channels_reflected": 83.5, "program's_estimate_of_the_k_sum's_error_in_the_conductance_percent": 0.8}, "LAK": {"specific_resistance_fOhm_m2": 5.44, "conductance_per_fOhm_m2": 0.1578, "perfect_crystal's_ballistic_conductance_per_fOhm_m2": 1.12, "percent_of_channels_reflected": 85.9, "program's_estimate_of_the_k_sum's_error_in_the_conductance_percent": 0.8}, "PBEsol+SOC": {"specific_resistance_fOhm_m2": 4.52, "conductance_per_fOhm_m2": 0.1842, "perfect_crystal's_ballistic_conductance_per_fOhm_m2": 1.1, "percent_of_channels_reflected": 83.3, "program's_estimate_of_the_k_sum's_error_in_the_conductance_percent": 0.8}}, "range_across_methods_as_percent_of_their_mean": 19.6, "resistivity_that_one_such_boundary_across_a_line_every_10_nm_would_add_uOhm_cm": {"r²SCAN": 51.0, "PBEsol": 44.8, "LAK": 54.4, "PBEsol+SOC": 45.2}, "copper_calculated_likewise": {"boundary": "Σ5 (210)[001] symmetric tilt boundary", "specific_resistance_fOhm_m2": {"r²SCAN": 0.142, "PBEsol": 0.14, "LAK": 0.146}, "this_boundary's_over_that": {"r²SCAN": 36, "PBEsol": 32, "LAK": 37}}, "the_boundary": {"about": "In r²SCAN, for the clean boundary in the periodic bicrystal. A bond joins unlike atoms within 2.83 Å. An atom is disturbed if its neighbours lie, as a root mean square, over a tenth of the shortest bond from their places in either grain.", "lattice_constants_A": [4.525, 4.525, 4.525], "energy_J_m2": 1.54, "excess_volume_A3_per_A2": 0.87, "repeat's_area_A2": 17.0, "the_boundary's_plane_is": "no mirror or glide plane", "disturbed_atoms_per_nm2": 58.9, "net_bonds_missing_per_nm2": 23.6, "shortest_distances_A": {"bicrystal": {"Hf–Hf": 3.11, "Hf–N": 2.04, "N–N": 2.84}, "bulk": {"Hf–Hf": 3.2, "Hf–N": 2.26, "N–N": 3.2}}}, "its_electrons": {"method": "r²SCAN", "percent_reflected_at_0.15_eV_below_the_Fermi_level_at_it_and_0.15_eV_above": [87, 85, 83]}, "structure": {"repeat_in_the_plane_A": [[3.1999, 0.0, 0.0], [1.5999, 5.3064, 0.0]], "lower_crystal": {"fills_the_heights_below_A": 3.784, "vectors_A": [[-3.1999, 0.0, 0.0], [1.5999, -5.3064, 0.0], [1.5999, -2.412, 1.3644]], "atoms_A": [["Hf", 2.4, 4.337, 6.854], ["N", 2.4, 6.267, 10.265]]}, "atoms_between_A": [["Hf", 4.0, 3.847, 4.149], ["N", 0.8, -0.005, 4.799], ["Hf", 2.4, 1.439, 5.506], ["N", 4.0, 2.894, 6.162], ["Hf", 2.4, 4.327, 6.855], ["N", 2.4, 0.46, 7.574], ["Hf", 0.8, 1.934, 8.186], ["N", 2.4, 3.339, 8.958], ["Hf", 4.0, 4.791, 9.638], ["N", 0.8, 0.93, 10.203], ["Hf", 2.4, 2.274, 11.06], ["N", 4.0, 3.753, 11.596], ["N", 2.4, 1.053, 12.713], ["Hf", 2.4, 4.89, 12.893], ["Hf", 2.4, 1.859, 14.589], ["N", 0.8, 0.471, 15.192], ["Hf", 4.0, 4.308, 15.822], ["N", 2.4, 2.89, 16.642], ["Hf", 0.8, 1.431, 17.242], ["N", 4.0, 5.298, 17.934], ["Hf", 2.4, 3.854, 18.623], ["N", 0.8, 2.405, 19.301], ["Hf", 2.4, 0.973, 20.01], ["N", 2.4, 4.819, 20.675], ["Hf", 4.0, 3.378, 21.37], ["N", 2.4, 1.937, 22.048]], "upper_crystal": {"fills_the_heights_above_A": 22.388, "vectors_A": [[3.1999, 0.0, 0.0], [-1.5999, 5.3064, 0.0], [-1.5999, 2.412, 1.3644]], "atoms_A": [["Hf", 2.4, 0.969, 20.0], ["N", 2.4, -0.96, 23.411]]}}, "notes_on_the_results": {"doubts": ["In the transmission's longer slab r²SCAN leaves a force of 0.27 eV/Å on a relaxed atom."]}, "run_times": ["r²SCAN relaxation between two leads, in our DFT code (46 atoms): 256 s on 16 vCPUs (Intel Xeon Platinum 8488C).", "r²SCAN transmission in our DFT code (70 atoms): 2,581 s on 16 vCPUs (AMD EPYC 9755).", "PBEsol transmission in our DFT code (70 atoms): 2,428 s on 16 vCPUs (Intel Xeon).", "LAK transmission in our DFT code (70 atoms): 3,100 s on 16 vCPUs (Intel Xeon 6975P-C).", "PBEsol+SOC transmission in our DFT code, in which at least one calculation stopped for want of memory: 2,229 s on 32 vCPUs (Intel Xeon).", "PBEsol+SOC transmission in our DFT code (70 atoms): 162 s on one H100."]}